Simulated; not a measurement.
{"formula": "YbFeRhGe2", "space_group": "I-4m2", "property": "relaxed structure and formation energy", "method": {"name": "r²SCAN", "program": "dft", "known_error": "On magnetic metals in our tests, it missed measured formation enthalpies by 0.08 eV per atom and volumes by 2% on average. Its competing phases and elements may have used any of our builds. Put on one zero, their energies agreed within 0.13 meV per atom in nine of ten, but about one magnetic run in fifty ended in another state."}, "notes": ["A learned potential took the relaxation's first steps, and DFT finished it. No distortion of lower symmetry was looked for, except any that an order of spins or orbitals brings, so the crystal may be unstable against one.", "The hull is built from a list of measured and predicted phases of these elements, in the same method. Most of those were relaxed by a learned potential and then loosely by DFT, which in a few left the potential's cell as it was.", "In our tests the cohesive energies of 22 transition metals missed by 0.4 eV per atom on average, and a compound carries its elements' errors in proportion.", "The states at the Fermi level are averaged over about 0.1 eV.", "Our list of phases has no other structure of this formula, so none was compared.", "r²SCAN binds trivalent Yb too weakly, by about 0.6 eV for each Yb atom beyond its usual error, and divalent YbCl₂ by 0.4, in our tests against measurement. It also puts Yb's filled 4f levels too high, which narrows the gap of a compound of divalent Yb or closes it. r²SCAN puts the magnetic metals Cr, Fe and Co too low in energy beside many of their compounds, so one that has been made can seem unstable, most of all where that element is among its competing phases. In our tests, the formation energies of CoSb, Co₂P, Zr₂Co, HfCo₂, FeGe, FeSi and Cr₃Si lay about 0.1 to 0.2 eV per atom above measured ones, but those of Pt's alloys with Cr or Fe (CrPt₃, FePt, FePt₃ and Fe₃Pt) lay about as far below.", "r²SCAN can give a metal moments that are too large, or that the real one lacks, and can choose the wrong order."], "caution": "Some of these results are doubtful; see the notes after them.", "structure": {"cell": {"a": 4.005, "c": 10.648}, "sites": [["Yb", "2a", 0, 0, 0], ["Fe", "2c", 0, 0.5, 0.25], ["Rh", "2d", 0, 0.5, 0.75], ["Ge", "4e", 0, 0, 0.3814]], "relaxed_in": "r²SCAN", "before_relaxation": {"source": "a calculated one from the Open Quantum Materials Database", "space_group": "I-4m2", "cell": {"a": 4.083, "c": 10.21}, "sites": [["Yb", "2a", 0, 0, 0], ["Fe", "2c", 0, 0.5, 0.25], ["Rh", "2d", 0, 0.5, 0.75], ["Ge", "4e", 0, 0, 0.3722]]}}, "values": {"formation_energy_eV_per_atom": -0.614, "energy_above_hull_meV_per_atom": 30, "cohesive_energy_eV_per_atom": 4.59, "band_gap_eV": 0.0, "states_at_fermi_level_per_eV_per_atom": 0.56, "unenhanced_sommerfeld_coefficient_mJ_per_K2_per_mol_of_atoms": 1.33, "density_g_per_cm3": 9.28, "volume_Å3_per_atom": 17.08, "magnetic_order": "antiferromagnetic", "kind_of_order_is_decided_in_this_method": true, "net_moment_μB_per_formula_unit": 0.0, "formation_energy_with_spin_orbit_eV_per_atom": -0.619, "band_gap_with_spin_orbit_eV": 0.0, "states_at_fermi_level_with_spin_orbit_per_eV_per_atom": null, "dimensions_of_bonding": 3, "is_polar": false, "nearest_neighbours_Å": {"Fe–Ge": 2.44, "Rh–Ge": 2.44, "Yb–Ge": 3.1}, "neighbours": {"Yb": "8 Ge at 3.10 Å, 4 Fe at 3.33 Å and 4 Rh at 3.33 Å", "Fe": "4 Ge at 2.44 Å, 4 Rh at 2.83 Å and 4 Yb at 3.33 Å", "Rh": "4 Ge at 2.44 Å, 4 Fe at 2.83 Å and 4 Yb at 3.33 Å", "Ge": "2 Fe at 2.44 Å, 2 Rh at 2.44 Å, 1 Ge at 2.53 Å and 4 Yb at 3.10 Å"}, "lowest_mixture_of_other_formulas": [{"formula": "YbRh2Ge2", "space_group": "I4/mmm", "share_of_atoms": 0.5, "formation_energy_eV_per_atom": -0.907, "structure_is_from": "the Materials Project"}, {"formula": "Fe3Ge", "space_group": "Pm-3m", "share_of_atoms": 0.267, "formation_energy_eV_per_atom": -0.075, "structure_is_from": "the Materials Project"}, {"formula": "Yb3Ge5", "space_group": "P-62m", "share_of_atoms": 0.133, "formation_energy_eV_per_atom": -0.66, "structure_is_from": "the Materials Project"}, {"formula": "YbGe", "space_group": "Cmcm", "share_of_atoms": 0.1, "formation_energy_eV_per_atom": -0.823, "structure_is_by_analogy": true}], "energy_above_that_mixture_meV_per_atom": 30}, "notes_on_the_results": {"notes": ["The values with spin–orbit coupling rest on a further run, with no atom moved and the spins started along c. All the others leave it out. The states vary steeply with energy near the Fermi level, so their average can be far from the density at that level itself.", "The formation energy is relative to fcc Yb, ferromagnetic bcc Fe, fcc Rh and diamond Ge.", "In its magnetic order, a distortion strains the crystal by up to 0.9% and shifts atoms by up to 0.02 Å, which is averaged out in the structure that is given."]}, "run_times": {"relaxation_and_ground_state": ["The learned potential PET-OMat, first guess at the structure, which DFT may not use (5 atoms): 8 s on 4 vCPUs (AMD EPYC).", "r²SCAN single point, 8 runs: from 9 s (5 atoms, 400 k-points, light settings) to 26 s (10 atoms, 200 k-points, spin-polarised, light settings) on 4 vCPUs (Intel Xeon), summing to 2.2 min.", "r²SCAN single point, 3 runs (10 atoms, spin-polarised): from 16 s (288 k-points, light settings) to 38 s (576 k-points) on 16 vCPUs (Intel Xeon), summing to 70 s.", "r²SCAN relaxation, 3 runs (5 atoms, 512 k-points): from 15 s (6 steps) to 40 s (spin-polarised, 7 steps) on 4 vCPUs (Intel Xeon), summing to 78 s.", "r²SCAN relaxation, 2 runs (10 atoms, 240 k-points, spin-polarised): 28 s (4 steps) and 50 s (6 steps) on 16 vCPUs (Intel Xeon).", "r²SCAN single point with band energies (10 atoms, 576 k-points, bands at 369 k-points, spin-polarised): 66 s on 16 vCPUs (Intel Xeon).", "r²SCAN single point with density of states (10 atoms, 144 k-points, 1,152-point k-mesh for the density of states, spin-polarised): 37 s on 16 vCPUs (Intel Xeon).", "r²SCAN+SOC single point with density of states (10 atoms, 144 k-points, 1,152-point k-mesh for the density of states): 1.8 min on 16 vCPUs (Intel Xeon).", "Together these used 1.8 vCPU-hours."]}}